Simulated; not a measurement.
{"formula": "Ta4C3N", "space_group": "Pm-3m", "property": "dilute substitutional solute", "of": {"solute": "Al"}, "method": {"name": "r²SCAN supercell, relaxed in a fixed cell and corrected for its strain", "program": "dft", "known_error": "In pure non-magnetic metals, plain r²SCAN missed 22 measured heats of solution by 0.13 eV on average and up to 0.5, 32 changes of volume by 0.6 Å³ and up to 3.8, with transition metals' the worst, and 18 bindings with a vacancy by 0.07 eV and up to 0.2, and all three heats at saturation were 0.3 to 0.7 eV too high; no compound was checked."}, "notes": ["One atom of Al took the place of one of Ta or C or N in a supercell of 72 atoms that repeats every 9.9 Å, and the atoms were relaxed in the fixed cell. Each of four unlike sites was calculated.", "No site between the atoms was calculated. Each relaxation kept its starting symmetry, so a lower form with less would have been missed. Zero-point motion and the entropy of vibrations are left out.", "An element's sites are numbered in the order in which the structure lists them.", "The values leave out spin–orbit coupling."], "values": {"replaces": "Ta", "site": ["Ta", "3c", 0, 0.5, 0.5], "heat_of_solution_from_its_element_eV": -0.57, "chemical_potential_of_the_replaced_atom_for_that_heat_from_its_element_eV": -1.38, "heat_of_solution_at_saturation_eV": 1.36, "change_of_volume_Å3_per_solute_atom": -2.9, "strongest_binding_with_a_neighbouring_vacancy_that_is_not_rare_at_that_chemical_potential_eV": -0.35, "that_vacancy_is_of": "Ta"}, "structure": {"cell": {"a": 4.445}, "sites": [["Ta", "1a", 0, 0, 0], ["Ta", "3c", 0, 0.5, 0.5], ["C", "3d", 0.5, 0, 0], ["N", "1b", 0.5, 0.5, 0.5]], "relaxed_in": "r²SCAN", "starting_structure": "an ordered model of a disordered alloy, made by putting other elements into a structure from the Materials Project or the Crystallography Open Database and relaxing it with the learned potential PET-OMat"}, "ground_state": {"method": "r²SCAN", "program": "dft", "energy_above_hull_meV_per_atom": 81, "magnetic_order": "none"}, "notes_on_the_results": {"notes": ["Its heat of solution on Ta2 is −0.57 eV, counted from fcc Al (space group Fm-3m), so dissolving it gives off heat. That is for the growth of the host that favours the solute most, with a chemical potential, counted from the element at 0 K, of −1.38 eV for Ta, in equilibrium with elemental C and solid TaN from the Materials Project. It would be 0.16 eV on Ta1, 5.59 eV on C and 5.73 eV on N, in the growth that favours each. So those differences aren't site preferences. In a growth in which the host is poorest in Ta, the Al prefers the site of Ta2 to that of C by 6.51 eV. In a growth in which the host is poorest in C, the Al prefers the site of Ta2 to that of C by 5.80 eV. In a growth in which the host is poorest in N, the Al prefers the site of Ta2 to that of C by 5.80 eV. At saturation the heat on Ta2 is 1.36 eV, with chemical potentials, counted from the elements at 0 K, of −1.56 eV for Al and −1.02 eV for Ta, in equilibrium with solid TaC from the Materials Project and solid AlN from the Materials Project. The higher that is, the less dissolves. The host lies 81 meV per atom above its competing phases, which set the chemical potentials. Its own atoms' are on average that much higher, and one element's may be several times that, which would shift the heats.", "Relaxing moves the nearest atoms: 4 C by 0.06 Å inwards on average; 2 N by 0.11 Å inwards on average. By the cell's stress and the host's bulk modulus, each atom of Al would shrink the crystal by 2.9 Å³, or 26% of a mean atom's volume. No moment was put on the solute.", "Its binding energy with a vacancy of Ta2 at 3.14 Å is −0.35 eV, so they repel. There the Al, which is on Ta2, moves 0.20 Å towards the empty site. With other neighbours it is −0.40 eV for Ta1 at 3.14 Å, −0.46 eV for C at 2.22 Å and −0.79 eV for N at 2.22 Å. Each is counted from the solute and the vacancy in cells of their own, with every cell corrected for its strain. A lone vacancy takes 0.15 eV on Ta2, 0.26 eV on N, 0.37 eV on C and 1.62 eV on Ta1, in the growth for which the heat of solution is given. A kind that takes over 0.3 eV more than the cheapest is rare, and its binding doesn't count."]}, "run_times": {"this_property": ["Choice of a supercell: 2 s on 16 vCPUs (AMD EPYC).", "r²SCAN single point, 3 runs (8 atoms, 1,458 k-points): 8 to 10 s each on 4 vCPUs (AMD EPYC), summing to 27 s.", "r²SCAN single point, 24 runs: from 26 s (71 atoms, 3×3×3 k-mesh, spin-polarised) to 6.8 min (71 atoms, 162 k-points) on 16 vCPUs, summing to 52 min.", "r²SCAN relaxation in a fixed cell, 24 runs (3×3×3 k-mesh): from 26 s (72 atoms, 5 steps) to 2.8 min (71 atoms, 9 steps) on 16 vCPUs, summing to 30 min.", "Together these used 22 vCPU-hours.", "Its runs, timed or not, include those on the perfect crystal, but not any shared ones behind its elements' energies and its competing phases."]}}